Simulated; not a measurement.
{"formula": "LaNi2O4", "space_group": "C2/c", "property": "Bader charges", "method": {"name": "r²SCAN+U (U = 2.4 eV on Ni), with Bader's analysis of the density", "program": "our DFT code", "known_error": "In our tests on over 100 crystals, our DFT code's and VASP's mean charges of an element differed by 0.01 e in the median, and by about 0.3 e at most, in perchlorates, where our DFT code's match a calculation with all the electrons."}, "notes": ["A Bader charge is not an oxidation state: in a salt it's usually smaller, and in an alloy it also counts how the atoms share the space.", "Our own script averages the atoms' charges, and gives any maximum of the density on a bond between two like atoms of a non-metal or metalloid to those atoms.", "The remaining notes are on the crystal's structure and ground state.", "In our tests on oxides of divalent Mn or Ni, the gap in r²SCAN with a U was mostly too narrow, by up to 1.8 eV.", "r²SCAN+U can choose the wrong magnetic order, or give one to a crystal that really has none.", "With a U, an order of the d orbitals can distort a crystal far more than it really does."], "structure": {"cell": {"a": 7.595, "b": 9.852, "c": 5.862, "beta": 129.94}, "sites": [["La", "4e", 0, 0.3708, 0.25], ["Ni", "4a", 0, 0, 0], ["Ni", "4c", 0.25, 0.25, 0], ["O", "8f", 0.1054, 0.1795, 0.5988], ["O", "8f", 0.2143, 0.4338, 0.8058]], "relaxed_in": "r²SCAN+U (U = 2.4 eV on Ni)", "starting_structure": "a guess, made by putting other elements into another crystal's structure, and relaxing or resizing it with learned potentials"}, "values": {"mean_charges_e": {"La": 2.17, "Ni": 1.29, "O": -1.19}, "mean_basin_volumes_Å3": {"La": 17.3, "Ni": 9.6, "O": 11.9}}, "ground_state": {"method": "r²SCAN+U", "program": "our DFT code", "energy_above_hull_meV_per_atom": 148, "magnetic_order": "ferromagnetic"}, "notes_on_the_results": {"notes": ["The remaining notes are on the crystal's structure and ground state.", "The crystal's relaxation began in space group I4_1/a with 14 atoms in the primitive cell, and didn't keep that symmetry.", "The gap depends on the magnetic order: on the k-points of the final runs in r²SCAN+U, an order with opposed spins at +1.3 meV per Ni has a gap about 0.4 eV wider than the given order's."]}, "run_times": {"this_property": ["Our DFT code, r²SCAN+U single point with Bader charges (14 atoms, 252 k-points, spin-polarised): 67 s on 16 vCPUs (AMD EPYC)."]}}